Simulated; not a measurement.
{"formula": "Sc6IrCu5", "space_group": "Cmmm", "property": "optical response and colour of a metal", "method": {"name": "r²SCAN", "program": "dft", "known_error": "In our tests on 21 metals, its reflectance near 633 nm missed the measured one by 4 percentage points in the median, but by 19 to 28 in copper, TiN and AuAl₂, and in an earlier test by 38 in VN."}, "notes": ["The spectrum is that of independent particles, without local fields or spin–orbit coupling. The free electrons' damping isn't calculated, but taken as 0.1 eV. The transitions between bands are smeared by 0.1 eV, and their lifetimes, which would smooth peaks and dips, are left out.", "A reflectance is a flat surface's at normal incidence, and the colour is that of its mirror reflection in daylight. They and ε are means over polarisations. The film is free-standing and has that mean ε, and the sunlight is AM1.5G. The sphere is far smaller than the wavelength, and a value for a range is a mean over photon energy. The dip is the lowest clear local minimum from 390 to 750 nm, and its place is only rough.", "r²SCAN puts the filled d bands of Cu too high, so any transitions from them begin too low, in a true metal by some tenths of an eV.", "The lowest plasmon is taken as the first energy at which ε₁ rises through zero with an ε₂ under 2, or under 5 if that zero is sharp. The strongest peak of energy loss can lie far higher. Over 8 eV ε₁ often grazes zero, so the plasmon can be many eV wide, and another zero could have counted. Its energy hasn't been tested against measurement."], "values": {"unscreened_plasma_energy_of_free_electrons_eV": 4.3, "least_unscreened_plasma_energy_over_polarisations_eV": 3.88, "polarisation_of_plasmon_and_onset": "along c", "lowest_plasmon_eV": 13.14, "interband_onset_eV": null, "reflectance_percent": {"450 nm": 31, "550 nm": 40, "633 nm": 50, "650 nm": 51}, "permittivity_at_633_nm": {"ε1": -3.3, "ε2": 9.3}, "dip_in_reflectance": {"wavelength_nm": 470, "reflectance_percent": 30}, "interband_ε2": {"0.5 eV": 80, "0.75 eV": 29, "1 eV": 14, "1.25 eV": 8.1, "1.5 eV": 8.8, "2 eV": 8.7, "3 eV": 8.1, "5 eV": 10}, "plasmonic_quality_−ε1/ε2_at_633_nm": 0.36, "colour_CIELAB": {"L*": 70, "a*": 6, "b*": 13, "C*": 14}, "sunlight_absorbed_by_an_opaque_piece_percent": 42, "daylight_through_a_10_nm_film_percent": 48, "width_of_hyperbolic_range_eV": 0.0, "absorption_of_a_small_sphere_in_water_um2_per_um3": {"400 to 700 nm": 24, "700 to 1350 nm": 9.1}, "mean_interband_ε2_from_800_to_2500_nm": 22}, "structure": {"cell": {"a": 4.578, "b": 13.769, "c": 6.438}, "sites": [["Sc", "4k", 0, 0, 0.2471], ["Sc", "8n", 0, 0.3346, 0.2488], ["Ir", "2b", 0.5, 0, 0], ["Cu", "2c", 0.5, 0, 0.5], ["Cu", "4i", 0, 0.1657, 0], ["Cu", "4j", 0, 0.1638, 0.5]], "relaxed_in": "r²SCAN", "starting_structure": "a calculated one from the Alexandria database"}, "ground_state": {"method": "r²SCAN", "program": "dft", "energy_above_hull_meV_per_atom": 3, "magnetic_order": "none"}, "notes_on_the_results": {"notes": ["The free electrons' plasma energy is 4.30 eV (4.2 along a, 3.9 along b and 4.8 along c). The plasmon is given for light polarised along c, where the crystal conducts best. That polarisation's ε₁ first rises through zero at 2.33 eV, but with an ε₂ of 6.6 that is too damped to count as a plasmon. The lowest zero that is sharp, or has little loss, is the plasmon at 13.14 eV.", "Up to 8 eV, the mean ε₂ of the transitions between bands has local peaks of 10 at 1.7 eV and 11 at 5.2 eV. For light polarised along c, the ε₂ of the transitions between bands is already over 1 at 0.3 eV, the lowest energy that is looked at, so no onset is given. A clear window, in which it stays under 1 just above the plasmon, is looked for only where the plasmon lies under 5 eV.", "Between 0.5 and 5 eV, a small sphere of it in water absorbs with its most prominent peak at 2.37 eV, where its cross-section for each volume is 29 μm² per μm³ and ε is 0.32 + 6.6i for the polarisation that absorbs most. By 5 eV that cross-section has risen further, to 45. The sphere's plasmon needs ε₁ near −3.5 and a small ε₂.", "From 2.33 eV to 2.41 eV, ε₁ is negative for one polarisation and positive for another, and that is the widest of several such stretches. But to count as hyperbolic it has to be larger in size than ε₂ in both, and no such range is 0.05 eV wide. Within that stretch it comes nearest at 2.36 eV, where ε is −0.19 + 7.5i along a, −0.33 + 7.6i along b and 0.25 + 6.6i along c."]}, "run_times": {"this_property": ["r²SCAN single point with independent-particle optics (12 atoms, 320 k-points, 80-point k-mesh for the optics, 187 bands, k·p interpolation between the k-points): 2.2 min on 4 vCPUs (AMD EPYC)."]}}